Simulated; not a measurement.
{"formula": "SmYb4O(BO3)3", "space_group": "Cm", "property": "effective masses", "method": {"name": "r²SCAN without spin–orbit coupling or phonons, as the bare bands' conductivity masses, averaged over each edge's carriers at 300 K", "program": "Our DFT code and BoltzTraP2 26.3.1", "known_error": "Our tests don't cover masses that fail their checks, or that are from a gap under 0.1 eV."}, "notes": ["Carrier masses, by BoltzTraP2 on our DFT code's bands in r²SCAN without spin–orbit coupling, whose gap is 0.07 eV. They are averaged over the carriers in all of a band edge's valleys at 300 K, with one relaxation time. Below, k is in the reciprocal axes of the conventional cell. The figures in these notes are only a guide, and aren't given as values.", "Values are capped at 50 mₑ. A heavier mass is only rough, and the interpolation's noise can make it far too light.", "r²SCAN puts ytterbium's filled 4f states too high, so the holes here may be theirs where a real crystal's aren't.", "The remaining notes are on the crystal's structure and ground state.", "Sm is calculated as trivalent, with its 4f electrons held in the core, so their moment and levels are left out. Its PAW file is pslibrary's, regenerated with an added f projector that was set by agreement with VASP.", "r²SCAN binds trivalent Yb too weakly, by about 0.6 eV for each Yb atom beyond its usual error, and divalent YbCl₂ by 0.4, in our tests against measurement.", "r²SCAN puts ytterbium's filled 4f states too high, so the real gap may be much wider than r²SCAN's.", "The ground state's values with spin–orbit coupling are our DFT code's without it, plus the changes that VASP finds in r²SCAN, since our DFT code can't add it with our PAW files that hold 4f electrons in the core."], "caution": "Some of these results are doubtful; see the notes after them.", "structure": {"cell": {"a": 8.087, "b": 16.012, "c": 3.613, "beta": 101.5}, "sites": [["Sm", "2a", 0.0014, 0, 0.0018], ["Yb", "4b", 0.1424, 0.3887, 0.3283], ["Yb", "4b", 0.2624, 0.1822, 0.6536], ["B", "2a", 0.378, 0, 0.7004], ["B", "4b", 0.4496, 0.3051, 0.0862], ["O", "2a", 0.2041, 0, 0.6053], ["O", "2a", 0.8237, 0, 0.4209], ["O", "4b", 0.0881, 0.144, 0.0772], ["O", "4b", 0.2919, 0.327, 0.8863], ["O", "4b", 0.4639, 0.075, 0.7494], ["O", "4b", 0.4693, 0.2318, 0.2884]], "relaxed_in": "r²SCAN", "starting_structure": "a guess, made by putting other elements into another crystal's structure, and relaxing or resizing it with learned potentials"}, "values": {"electron_mass_mₑ": null, "hole_mass_mₑ": null}, "ground_state": {"method": "r²SCAN", "program": "our DFT code", "energy_above_hull_meV_per_atom": 49, "magnetic_order_without_the_4f_moments_of_Sm": "none"}, "notes_on_the_results": {"notes": ["Electrons, whose edge lies at Γ: 0.77 mₑ at 4° from c, 1.20 along b and 2.00 at 4° from the normal to the bc plane, with a harmonic mean of 1.14. Their density-of-states mass, with all bands and valleys, is 1.35 mₑ. At the edge's own wavevector, the next band lies 0.80 eV higher. Among the states within 0.1 eV of the edge, that vertical distance falls to about 0.68 eV.", "Holes, whose edge lies at a point near k = (0.38, 0, −0.02): 170 mₑ at 2° from c, 480 along b and 750 at 2° from the normal to the bc plane, with a harmonic mean of 320. Their band comes within 0.02 eV of that edge at Γ, where the gap counts as direct. Their density-of-states mass, with all bands and valleys, is 56 mₑ. At the edge's own wavevector, the next band lies 0.04 eV lower. Among the states within 0.1 eV of the edge, that vertical distance falls to zero.", "With a gap under 0.1 eV the masses are unsure, since a slight error in the levels could close it, or change a light mass greatly.", "A check of the slopes at some points suggests that the interpolation makes the holes about 8% too heavy."]}, "run_times": {"this_property": ["Our DFT code, r²SCAN single point with band energies, 6 runs (18 atoms, 225 k-points): from 10 s (bands at 1 k-point) to 1.8 min (bands at 320 k-points) on 16 vCPUs, summing to 4.8 min.", "BoltzTraP2, band interpolation and Boltzmann transport (18 atoms, 29 bands, 479 irreducible k-points): 12 s on 4 vCPUs (AMD EPYC).", "Together these used 78 vCPU-minutes."]}}